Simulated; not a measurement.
{"formula": "CaZn2N2", "space_group": "P-3m1", "property": "relaxed structure and ground state", "method": {"name": "BEEF-vdW", "program": "VASP 6.6.1", "in_general": "The crystal is relaxed with density functional theory in VASP, a plane-wave PAW code, using BEEF-vdW, a nonlocal van der Waals functional that was trained on molecules, solids and surfaces, with spin. DFT starts from a learned potential's guess (PET-MAD or PET-OMat) where that lies near the starting structure, and from the starting structure too where the guess goes far. A few collinear magnetic orders are tried wherever a moment survives, and the relaxation keeps the starting symmetry unless such an order lowers it. All this is at 0 K, for perfectly ordered crystals, without zero-point energy, spin–orbit coupling or a Hubbard U. VASP gives the energies, forces and stresses, and our own optimiser moves the atoms and the cell, with the stress corrected for the finite cutoff."}, "structure": {"cell": {"a": 3.491, "c": 6.068}, "sites": [["Ca", "1a", 0, 0, 0], ["Zn", "2d", "1/3", "2/3", 0.361], ["N", "2d", "1/3", "2/3", 0.7424]], "relaxed_in": "BEEF-vdW", "starting_structure": "a calculated one from the Materials Project", "before_relaxation": {"space_group": "P-3m1", "cell": {"a": 3.446, "c": 5.99}, "sites": [["Ca", "1a", 0, 0, 0], ["Zn", "2d", "1/3", "2/3", 0.362], ["N", "2d", "1/3", "2/3", 0.7384]]}}, "values": {"volume_Å3_per_atom": 12.81, "density_g_per_cm3": 5.16, "formation_energy_eV_per_atom": -0.347, "band_gap_eV": 0.69, "least_direct_gap_eV": 0.69, "magnetic_order": "none"}, "notes_on_the_results": {"notes": ["Relaxed CaZn₂N₂: space group P-3m1, 5 atoms in the primitive cell, 12.81 Å³ per atom, 5.16 g/cm³", "Neighbours: Ca has 6 N at 2.55 Å and 6 Zn at 2.98 Å [CaN₆ octahedron, angles 86 to 94°]. Zn has 4 N (3 at 2.11 and 1 at 2.31 Å), 3 Zn at 2.63 Å and 3 Ca at 2.98 Å [ZnN₄ tetrahedron]. N has 4 Zn (3 at 2.11 and 1 at 2.31 Å) and 3 Ca at 2.55 Å. The shortest Ca–Ca distance is 3.49 Å.", "Formation energy: −0.347 eV per atom, from fcc Ca (space group Fm-3m), hcp Zn (space group P6_3/mmc) and N₂ molecules.", "Magnetism: no moments survive from a start with parallel spins.", "Band gap (BEEF-vdW): 0.69 eV, direct, at Γ."]}, "run_times": {"this_calculation": ["VASP, BEEF-vdW single point, 3 runs (5 atoms): from 22 s (81 k-points, spin-polarised, light settings) to 45 s (576 k-points) on 16 vCPUs (AMD EPYC), summing to 97 s.", "The learned potential PET-OMat, finite-difference Hessian to precondition DFT's relaxation (5 atoms): 8 s on 4 vCPUs (Intel Xeon).", "VASP, BEEF-vdW relaxation (5 atoms, 196 k-points, 4 steps): 81 s on 16 vCPUs (AMD EPYC).", "VASP, BEEF-vdW single point with band energies (5 atoms, 375 k-points, bands at 241 k-points): 66 s on 16 vCPUs (AMD EPYC).", "Together these used 66 vCPU-minutes."]}}